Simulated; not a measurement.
{"formula": "CsCu2I3", "space_group": "Cmcm", "property": "large polarons", "method": {"name": "r²SCAN+rVV10, by Fröhlich's model and Feynman's solution of it, from the band masses, the Born charges and the vibrations at Γ, with the response to a field in r²SCAN", "program": "dft", "known_error": "In our tests on six simple semiconductors and halides, the electrons' coupling lay within 20% of the value that follows from measurements in five (listed by Devreese, arXiv:cond-mat/0004497) and was half of it in CuCl (whose measured phonon we took from memory), and holes, edges of d or f bands and compounds of Pb, Bi or Po weren't tested."}, "notes": ["Spin–orbit coupling is left out. Where an edge is made of the levels of I, other than s levels, it can change that carrier's mass severalfold, and the other values change with the mass.", "Masses are in electron masses, at the polar phonons' energy from each band edge, and α is the Fröhlich coupling. The model leaves out short-range forces, which can trap a carrier whatever its α.", "The remaining notes are on the crystal's structure and ground state.", "r²SCAN binds monovalent Cu in halides too weakly against divalent Cu and the metal, by 0.3 to 0.5 eV for each Cu atom in our tests against measurement. So it makes the real CuCl, CuBr and CuI unstable, and halides with less Cu too stable.", "r²SCAN+rVV10 puts Cu's and Ag's filled d levels too high, so such a compound's gap is typically 1 to 2 eV too narrow, and can close."], "caution": "Some of these results are doubtful; see the notes after them.", "values": {"electron_frohlich_coupling": null, "electron_polaron_binding_meV": null, "electron_polaron_mass_m_e": null, "hole_frohlich_coupling": null, "hole_polaron_binding_meV": null, "hole_polaron_mass_m_e": null, "mean_longitudinal_polar_phonon_meV": null}, "structure": {"cell": {"a": 10.077, "b": 13.066, "c": 6.178}, "sites": [["Cs", "4c", 0, 0.1625, 0.25], ["Cu", "8e", 0.3709, 0, 0], ["I", "4c", 0, 0.63, 0.25], ["I", "8g", 0.2219, 0.8846, 0.25]], "relaxed_in": "r²SCAN+rVV10", "starting_structure": "a measured one from the Crystallography Open Database"}, "ground_state": {"method": "r²SCAN+rVV10", "program": "dft", "energy_above_hull_meV_per_atom": 6, "magnetic_order": "none"}, "notes_on_the_results": {"notes": ["A vibration at Γ is imaginary, at 34i cm⁻¹, so the crystal would distort. That vibration's kinetic energy is 54% Cu and 42% I.", "ε∞ is 4.20. What follows is for the undistorted crystal, and leaves out any vibration that stays imaginary with the long wave's own field. By the others, 1/ε∞ − 1/ε₀, as a mean over directions, is 0.102. The longitudinal polar modes that screen most lie between 5 and 18 meV. One mean stands for them only roughly. Of all this, only ε∞ counts as a value.", "Electrons, at Γ: the conductivity mass is 0.31, and α uses ⟨√m⟩² = 0.31. Summed over the polar modes, α is 2.16, and with a mean phonon of 10 meV the length √(ħ/2mω) is 35.0 Å. The polaron is bound by 22.3 meV, and its mass is 0.47. None of these numbers for the electrons counts as a value, since the crystal would distort.", "Holes, at Γ: the conductivity mass is 1.1, and α uses ⟨√m⟩² = 1.1. Summed over the polar modes, α is 4.11, and with a mean phonon of 10 meV the length √(ħ/2mω) is 18.6 Å. The polaron is bound by 43.3 meV, and its mass is 3.1. None of these numbers for the holes counts as a value, since the crystal would distort."]}, "run_times": {"this_property": ["r²SCAN+rVV10 finite-difference Γ-point phonons with their ground state (12 atoms, 48 k-points): 77 s on 16 vCPUs (AMD EPYC).", "r²SCAN DFPT permittivity and Born charges with their ground state (12 atoms, 48 k-points, further k-points of its own for the field's response): 24 s on 16 vCPUs (AMD EPYC).", "r²SCAN+rVV10 single point with band energies (12 atoms, 24 k-points, bands at 56 k-points): 14 s on 16 vCPUs (AMD EPYC).", "r²SCAN+rVV10 single point with band energies (12 atoms, 24 k-points, bands at 7 k-points): 12 s on 4 vCPUs (AMD EPYC).", "Together these used 31 vCPU-minutes."]}}